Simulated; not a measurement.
{"series": "recombinative desorption, as the face changes (reaction: H* + H* → H₂(g); crystal: Si; cover of the other sites: none)", "what_changes": "the face", "about": "These values are gathered from the members' own records, and the series may have further members that aren't given here. A pair of members is compared in the methods that have both. The methods disagree on it if two put it in opposite orders, each by more than any stated margin, and it's otherwise too close to tell if one is within that margin. Signs are counted likewise. A percentage is null where the mean size is within the margin. Agreement between methods doesn't show that they're right.", "quantities": [{"quantity": "the barrier from the lowest earlier minimum on the surface to the saddle, in eV", "methods_and_checks": ["Plane-wave PAW DFT on slabs in the DFT code, with no zero-point terms. A learned potential proposed the structures, r²SCAN+rVV10 converged them, and any other method is a single point on those. This sort of step missed our check against measurements. Against 6 measured barriers to the desorption of H₂ from Si, Ge and diamond, and of HCl and HBr from Ge, with zero-point terms added and the lowest of our mechanisms for each, r²SCAN+rVV10 was off by 0.33 eV on average (15% of their mean size), and too high in 4. On the same structures the error was 0.34 eV (15%) in HSE06-D3(BJ), 0.43 eV (19%) in rev-vdW-DF2, 0.49 eV (21%) in RPBE. Of 8 differences over 0.3 eV between those cases, r²SCAN+rVV10 had the right sign in 8, and was off by 0.63 eV (39%) on average. Most of the references rest on desorption peaks with an assumed prefactor, and are uncertain by about 15%. The largest misses, on diamond, are each for one mechanism. RPBE has no dispersion term, so can put a state that dispersion binds, as it does a large adsorbed molecule, far too high. The methods' agreement is therefore also counted without it."], "members": [{"member": "(001)-2×1 in a cell of four dimers, at the two atoms of one dimer (Si–H and Si–H)", "r²SCAN+rVV10": 2.47, "HSE06-D3(BJ)": 2.44, "rev-vdW-DF2": 2.32, "RPBE": 2.32}, {"member": "(001)-2×1 with rebonded SB steps, at two neighbouring rebonded atoms at a step's foot (Si–H and Si–H)", "note": "The path rises with no saddle."}, {"member": "(001)-2×1, at the two atoms of one dimer (Si–H and Si–H)", "r²SCAN+rVV10": 2.47, "HSE06-D3(BJ)": 2.43, "rev-vdW-DF2": 2.32, "RPBE": 2.33}, {"member": "(111)-2×2 with adatoms, at an adatom and the nearest rest atom (Si–H and Si–H)", "r²SCAN+rVV10": 2.36, "HSE06-D3(BJ)": 2.38, "rev-vdW-DF2": 2.12, "RPBE": 2.22}], "agreement": {"margin": 0.03, "all methods but RPBE": {"on_each_member's_sign": {"agree": 3, "disagree": 0}, "on_each_pair's_order": {"agree": 2, "disagree": 0, "too_close_to_tell": 1}}, "all methods": {"on_each_member's_sign": {"agree": 3, "disagree": 0}, "on_each_pair's_order": {"agree": 2, "disagree": 0, "too_close_to_tell": 1}}, "HSE06-D3(BJ) against r²SCAN+rVV10": {"on_each_member's_sign": {"agree": 3, "disagree": 0}, "on_each_pair's_order": {"agree": 2, "disagree": 0, "too_close_to_tell": 1}, "mean_difference": -0.0167, "mean_absolute_difference_as_percent_of_the_mean_size": 1.2, "mean_absolute_difference_in_changes_between_members_as_percent_of_their_mean_size": 54.5}, "rev-vdW-DF2 against r²SCAN+rVV10": {"on_each_member's_sign": {"agree": 3, "disagree": 0}, "on_each_pair's_order": {"agree": 2, "disagree": 0, "too_close_to_tell": 1}, "mean_difference": -0.18, "mean_absolute_difference_as_percent_of_the_mean_size": 7.4, "mean_absolute_difference_in_changes_between_members_as_percent_of_their_mean_size": 81.8}, "RPBE against r²SCAN+rVV10": {"on_each_member's_sign": {"agree": 3, "disagree": 0}, "on_each_pair's_order": {"agree": 2, "disagree": 0, "too_close_to_tell": 1}, "mean_difference": -0.143, "mean_absolute_difference_as_percent_of_the_mean_size": 5.9, "mean_absolute_difference_in_changes_between_members_as_percent_of_their_mean_size": 9.1}}}, {"quantity": "the largest rise on the whole way from the reactants to the products, any desorption included, in eV", "methods_and_checks": ["Plane-wave PAW DFT on slabs in the DFT code, with no zero-point terms. A learned potential proposed the structures, r²SCAN+rVV10 converged them, and any other method is a single point on those. This sort of step missed our check against measurements. Against 6 measured barriers to the desorption of H₂ from Si, Ge and diamond, and of HCl and HBr from Ge, with zero-point terms added and the lowest of our mechanisms for each, r²SCAN+rVV10 was off by 0.33 eV on average (15% of their mean size), and too high in 4. On the same structures the error was 0.34 eV (15%) in HSE06-D3(BJ), 0.43 eV (19%) in rev-vdW-DF2, 0.49 eV (21%) in RPBE. Of 8 differences over 0.3 eV between those cases, r²SCAN+rVV10 had the right sign in 8, and was off by 0.63 eV (39%) on average. Most of the references rest on desorption peaks with an assumed prefactor, and are uncertain by about 15%. The largest misses, on diamond, are each for one mechanism. RPBE has no dispersion term, so can put a state that dispersion binds, as it does a large adsorbed molecule, far too high. The methods' agreement is therefore also counted without it."], "members": [{"member": "(001)-2×1 in a cell of four dimers, at the two atoms of one dimer (Si–H and Si–H)", "r²SCAN+rVV10": 2.47, "HSE06-D3(BJ)": 2.44, "rev-vdW-DF2": 2.32, "RPBE": 2.32}, {"member": "(001)-2×1 with rebonded SB steps, at two neighbouring rebonded atoms at a step's foot (Si–H and Si–H)", "note": "Other bonds changed too, so its value isn't this step's."}, {"member": "(001)-2×1, at the two atoms of one dimer (Si–H and Si–H)", "r²SCAN+rVV10": 2.47, "HSE06-D3(BJ)": 2.43, "rev-vdW-DF2": 2.32, "RPBE": 2.33}, {"member": "(111)-2×2 with adatoms, at an adatom and the nearest rest atom (Si–H and Si–H)", "r²SCAN+rVV10": 2.36, "HSE06-D3(BJ)": 2.38, "rev-vdW-DF2": 2.12, "RPBE": 2.22}], "agreement": {"margin": 0.03, "all methods but RPBE": {"on_each_member's_sign": {"agree": 3, "disagree": 0}, "on_each_pair's_order": {"agree": 2, "disagree": 0, "too_close_to_tell": 1}}, "all methods": {"on_each_member's_sign": {"agree": 3, "disagree": 0}, "on_each_pair's_order": {"agree": 2, "disagree": 0, "too_close_to_tell": 1}}, "HSE06-D3(BJ) against r²SCAN+rVV10": {"on_each_member's_sign": {"agree": 3, "disagree": 0}, "on_each_pair's_order": {"agree": 2, "disagree": 0, "too_close_to_tell": 1}, "mean_difference": -0.0167, "mean_absolute_difference_as_percent_of_the_mean_size": 1.2, "mean_absolute_difference_in_changes_between_members_as_percent_of_their_mean_size": 54.5}, "rev-vdW-DF2 against r²SCAN+rVV10": {"on_each_member's_sign": {"agree": 3, "disagree": 0}, "on_each_pair's_order": {"agree": 2, "disagree": 0, "too_close_to_tell": 1}, "mean_difference": -0.18, "mean_absolute_difference_as_percent_of_the_mean_size": 7.4, "mean_absolute_difference_in_changes_between_members_as_percent_of_their_mean_size": 81.8}, "RPBE against r²SCAN+rVV10": {"on_each_member's_sign": {"agree": 3, "disagree": 0}, "on_each_pair's_order": {"agree": 2, "disagree": 0, "too_close_to_tell": 1}, "mean_difference": -0.143, "mean_absolute_difference_as_percent_of_the_mean_size": 5.9, "mean_absolute_difference_in_changes_between_members_as_percent_of_their_mean_size": 9.1}}}, {"quantity": "the reaction energy, in eV", "methods_and_checks": ["Plane-wave PAW DFT on slabs in the DFT code, with no zero-point terms. A learned potential proposed the structures, r²SCAN+rVV10 converged them, and any other method is a single point on those. This sort of step missed our check against measurements. Against 6 measured barriers to the desorption of H₂ from Si, Ge and diamond, and of HCl and HBr from Ge, with zero-point terms added and the lowest of our mechanisms for each, r²SCAN+rVV10 was off by 0.33 eV on average (15% of their mean size), and too high in 4. On the same structures the error was 0.34 eV (15%) in HSE06-D3(BJ), 0.43 eV (19%) in rev-vdW-DF2, 0.49 eV (21%) in RPBE. Of 8 differences over 0.3 eV between those cases, r²SCAN+rVV10 had the right sign in 8, and was off by 0.63 eV (39%) on average. Most of the references rest on desorption peaks with an assumed prefactor, and are uncertain by about 15%. The largest misses, on diamond, are each for one mechanism. RPBE has no dispersion term, so can put a state that dispersion binds, as it does a large adsorbed molecule, far too high. The methods' agreement is therefore also counted without it."], "members": [{"member": "(001)-2×1 in a cell of four dimers, at the two atoms of one dimer (Si–H and Si–H)", "r²SCAN+rVV10": 2.1, "HSE06-D3(BJ)": 2.05, "rev-vdW-DF2": 1.83, "RPBE": 1.68}, {"member": "(001)-2×1 with rebonded SB steps, at two neighbouring rebonded atoms at a step's foot (Si–H and Si–H)", "note": "Other bonds changed too, so its value isn't this step's."}, {"member": "(001)-2×1, at the two atoms of one dimer (Si–H and Si–H)", "r²SCAN+rVV10": 2.1, "HSE06-D3(BJ)": 2.04, "rev-vdW-DF2": 1.82, "RPBE": 1.68}, {"member": "(111)-2×2 with adatoms, at an adatom and the nearest rest atom (Si–H and Si–H)", "r²SCAN+rVV10": 1.7, "HSE06-D3(BJ)": 1.81, "rev-vdW-DF2": 1.45, "RPBE": 1.38}], "agreement": {"margin": 0.03, "all methods but RPBE": {"on_each_member's_sign": {"agree": 3, "disagree": 0}, "on_each_pair's_order": {"agree": 2, "disagree": 0, "too_close_to_tell": 1}}, "all methods": {"on_each_member's_sign": {"agree": 3, "disagree": 0}, "on_each_pair's_order": {"agree": 2, "disagree": 0, "too_close_to_tell": 1}}, "HSE06-D3(BJ) against r²SCAN+rVV10": {"on_each_member's_sign": {"agree": 3, "disagree": 0}, "on_each_pair's_order": {"agree": 2, "disagree": 0, "too_close_to_tell": 1}, "mean_difference": 0.0, "mean_absolute_difference_as_percent_of_the_mean_size": 3.7, "mean_absolute_difference_in_changes_between_members_as_percent_of_their_mean_size": 42.5}, "rev-vdW-DF2 against r²SCAN+rVV10": {"on_each_member's_sign": {"agree": 3, "disagree": 0}, "on_each_pair's_order": {"agree": 2, "disagree": 0, "too_close_to_tell": 1}, "mean_difference": -0.267, "mean_absolute_difference_as_percent_of_the_mean_size": 13.6, "mean_absolute_difference_in_changes_between_members_as_percent_of_their_mean_size": 7.5}, "RPBE against r²SCAN+rVV10": {"on_each_member's_sign": {"agree": 3, "disagree": 0}, "on_each_pair's_order": {"agree": 2, "disagree": 0, "too_close_to_tell": 1}, "mean_difference": -0.387, "mean_absolute_difference_as_percent_of_the_mean_size": 19.7, "mean_absolute_difference_in_changes_between_members_as_percent_of_their_mean_size": 25.0}}}]}